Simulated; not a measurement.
{"material": "Sr2Bi3", "space_group": "Pnna (52)", "method": "Plane-wave PAW DFT in our DFT code, on a perfect, fully ordered crystal, which may really be disordered, or stable only at another pressure or temperature. The main method, r²SCAN, relaxed it at 0 K within its space group, and searched its primitive cell for a lower electronic or magnetic state. Its Fermi surface is in r²SCAN, PBEsol, LAK (the meta-GGA of Lebeda, Aschebrock and Kümmel), HSE06 and r²SCAN with spin–orbit coupling, all from that structure and any moments, with no further search. Spin–orbit coupling is left out unless it's named. The interpolated bands were cut into sheets at a row of energies, for a thermal mean at 295 K, and Chambers's formula was summed over the electrons' semiclassical orbits on them, without magnetic breakdown. Except in any section on phonons, the scattering isn't calculated. Every state is assumed to have either the same mean free path λ or the same relaxation time, whose size then cancels from the weak-field Hall coefficient.", "definitions": "The Hall tensor R is that of E = (R B) × J, and is negative for electrons. Its mean is a third of its trace. The Hall density is 1/|eR|, from that mean, and counts the carriers only for a single round pocket. ρλ is the resistivity times an equal path, and its mean is that of the mean conductivity. The Hall mobility is the size of the mean R over the mean resistivity, so in an anisotropic metal it mixes directions. It's left out where the anisotropy is extreme, or puts it above the mobility for every choice of axes. The ballistic conductance is per area of the named plane. x lies along a, y in the plane of a and b, and z at right angles to both.", "tests": "Our tests, as shares of a Hall tensor's largest component (or of 0.5e-10 m³/C, if that is more), for assumed scattering: in the main method, finer meshes and sheets moved about 4,000 metals' tensors at 0 K by a median 0.3%, about one in 100 by over 10%, and the worst by 56%. Our own sum over the triangles stands in for the orbits where the usual sheets failed, where ρλ differs over tenfold between directions, or where the tensors at 0 and 295 K lie very far apart. In PBEsol, VASP with BoltzTraP2 repeated 131 cells of up to 8 atoms within a median 2.5% for equal paths and 5% for equal times, though a tenth were over about 20% off, and the worst 73%. The finer settings moved the mean transverse magnetoresistance at 100 T nm by a median 0.3% of itself and up to 20%, where it's over 0.001%. HSE06's k-mesh is twice as coarse as the others', and neither it nor the phonons' meshes were tested.", "lab_check": "Our Hall coefficients missed their lab check, which was fixed beforehand for equal paths. In 15 nonmagnetic compounds at room temperature, two of them silicides and none an aluminide, the main method's differed from the measured ones by a median 59%, with one sign wrong, and 5 of 14 elements' signs were wrong too. For equal times the compounds' differed by 57%, with no sign wrong. With the phonons' own scattering they differed by 39%, with no sign wrong, in the 14 that gave a value. Most of the measurements are of films or were read off figures, and three doubtful ones were left out. Other studies of three of our worst misses, which we looked for only afterwards, differ from those used by up to tenfold and lie nearer to ours, so these figures may overstate our errors up to twofold.", "series": ["The Bi–Sr system: Hall coefficients"], "doubts": ["Dispersion may matter to its structure, and was left out, so any weakly bound layers or chains may lie too far apart.", "Some of these results are doubtful; see the notes after them."], "with_the_phonons'_scattering": "Its phonons weren't calculated, so its stability is unchecked too.", "Hall_coefficient_at_295_K_for_assumed_scattering_1e-10_m3_C": {"r²SCAN": {"equal_mean_free_paths": {"field along a": 1.65, "field along b": -11.6, "field along c": -9.97, "mean": -6.64}, "equal_relaxation_times": {"field along a": 3.31, "field along b": -14.0, "field along c": -11.9, "mean": -7.51}}, "PBEsol": {"equal_mean_free_paths": {"field along a": 2.24, "field along b": -13.2, "field along c": -11.8, "mean": -7.6}, "equal_relaxation_times": {"field along a": 3.47, "field along b": -15.4, "field along c": -13.6, "mean": -8.5}}, "LAK": {"equal_mean_free_paths": {"field along a": 1.66, "field along b": -11.5, "field along c": -10.2, "mean": -6.71}, "equal_relaxation_times": {"field along a": 3.27, "field along b": -14.2, "field along c": -12.2, "mean": -7.71}}, "HSE06": {"equal_mean_free_paths": {"field along a": 1.7, "field along b": -11.8, "field along c": -10.0, "mean": -6.72}, "equal_relaxation_times": {"field along a": 3.32, "field along b": -13.8, "field along c": -11.8, "mean": -7.43}}, "r²SCAN with spin–orbit coupling": {"equal_mean_free_paths": {"field along a": 5.29, "field along b": -17.2, "field along c": -21.5, "mean": -11.1}, "equal_relaxation_times": {"field along a": 5.92, "field along b": -21.8, "field along c": -19.9, "mean": -11.9}}}, "its_mean_for_equal_paths": {"sign": "All 5 methods with a value have it negative, though they share that assumption.", "range_across_methods_1e-10_m3_C": 4.46, "as_percent_of_their_mean_size": 58.0}, "from_that_mean": {"r²SCAN": {"sign": "as of electrons", "Hall_density_1e22_per_cm3": 0.94, "Hall_density_per_atom": 0.336, "Hall_mobility_for_each_nm_of_path_cm2_V_s": 1.59}, "PBEsol": {"sign": "as of electrons", "Hall_density_1e22_per_cm3": 0.822, "Hall_density_per_atom": 0.294, "Hall_mobility_for_each_nm_of_path_cm2_V_s": 1.81}, "LAK": {"sign": "as of electrons", "Hall_density_1e22_per_cm3": 0.93, "Hall_density_per_atom": 0.333, "Hall_mobility_for_each_nm_of_path_cm2_V_s": 1.61}, "HSE06": {"sign": "as of electrons", "Hall_density_1e22_per_cm3": 0.929, "Hall_density_per_atom": 0.332, "Hall_mobility_for_each_nm_of_path_cm2_V_s": 1.6}, "r²SCAN with spin–orbit coupling": {"sign": "as of electrons", "Hall_density_1e22_per_cm3": 0.561, "Hall_density_per_atom": 0.201, "Hall_mobility_for_each_nm_of_path_cm2_V_s": 2.31}}, "by_band_in_r²SCAN_for_equal_paths": {"about": "The bands near the Fermi level, upwards in energy, but for those with next to no part. Two that a screw axis sticks together on a face of the zone count as one.", "bands": [{"percent_of_the_conductivity": 48.3, "part_of_the_mean_Hall_coefficient_1e-10_m3_C": 7.3}, {"percent_of_the_conductivity": 51.7, "part_of_the_mean_Hall_coefficient_1e-10_m3_C": -13.9}]}, "magnetoresistance": {"about": "The rise of the resistivity in a field, in % and to no finer than 0.001, for equal paths. It depends only on the field times the path. A mean is over fields and currents along x, y and z. These values have no lab check.", "transverse_mean": {"r²SCAN": {"100 T nm": 3.5, "1000 T nm": 130.0}, "PBEsol": {"100 T nm": 3.4, "1000 T nm": 130.0}, "LAK": {"100 T nm": 3.6, "1000 T nm": 140.0}, "HSE06": {"100 T nm": 3.3, "1000 T nm": 130.0}, "r²SCAN with spin–orbit coupling": {"100 T nm": 2.7, "1000 T nm": 110.0}}, "longitudinal_mean": {"r²SCAN": {"100 T nm": 1.0, "1000 T nm": 9.3}, "PBEsol": {"100 T nm": 0.9, "1000 T nm": 8.3}, "LAK": {"100 T nm": 1.1, "1000 T nm": 9.5}, "HSE06": {"100 T nm": 0.94, "1000 T nm": 9.0}, "r²SCAN with spin–orbit coupling": {"100 T nm": 0.54, "1000 T nm": 5.1}}, "in_r²SCAN_at_100_T_nm": {"field along x": {"current along x": 2.3, "current along y": 2.2, "current along z": 3.0}, "field along y": {"current along x": 7.1, "current along y": 0.33, "current along z": 0.71}, "field along z": {"current along x": 7.3, "current along y": 0.6, "current along z": 0.41}}}, "Fermi_surface": {"r²SCAN": {"rho_lambda_1e-16_ohm_m2": {"along a": 144.0, "along b": 29.5, "along c": 32.1, "mean": 41.7}, "mean_speed_1e5_m_s": 6.94, "ballistic_conductance_1e15_S_m2": {"(001)": 0.225, "(100)": 0.0748, "(010)": 0.235, "(110)": 0.217, "(101)": 0.209, "(011)": 0.196, "(111)": 0.191}}, "PBEsol": {"rho_lambda_1e-16_ohm_m2": {"along a": 116.0, "along b": 30.2, "along c": 33.9, "mean": 42.1}, "mean_speed_1e5_m_s": 6.19, "ballistic_conductance_1e15_S_m2": {"(001)": 0.215, "(100)": 0.0837, "(010)": 0.23, "(110)": 0.213, "(101)": 0.202, "(011)": 0.193, "(111)": 0.188}}, "LAK": {"rho_lambda_1e-16_ohm_m2": {"along a": 145.0, "along b": 29.5, "along c": 32.2, "mean": 41.7}, "mean_speed_1e5_m_s": 6.89, "ballistic_conductance_1e15_S_m2": {"(001)": 0.224, "(100)": 0.0745, "(010)": 0.235, "(110)": 0.217, "(101)": 0.209, "(011)": 0.197, "(111)": 0.191}}, "HSE06": {"rho_lambda_1e-16_ohm_m2": {"along a": 139.0, "along b": 29.9, "along c": 32.3, "mean": 42.0}, "mean_speed_1e5_m_s": 7.71, "ballistic_conductance_1e15_S_m2": {"(001)": 0.223, "(100)": 0.0754, "(010)": 0.232, "(110)": 0.215, "(101)": 0.207, "(011)": 0.195, "(111)": 0.19}}, "r²SCAN with spin–orbit coupling": {"rho_lambda_1e-16_ohm_m2": {"along a": 151.0, "along b": 35.2, "along c": 36.5, "mean": 48.1}, "mean_speed_1e5_m_s": 5.66, "ballistic_conductance_1e15_S_m2": {"(001)": 0.191, "(100)": 0.0634, "(010)": 0.196, "(110)": 0.183, "(101)": 0.18, "(011)": 0.174, "(111)": 0.169}}}, "at_0_K": {"Hall_coefficient_1e-10_m3_C": {"r²SCAN": {"equal_mean_free_paths": {"field along a": 1.61, "field along b": -11.8, "field along c": -9.58, "mean": -6.58}, "equal_relaxation_times": {"field along a": 3.24, "field along b": -14.1, "field along c": -12.0, "mean": -7.62}}, "PBEsol": {"equal_mean_free_paths": {"field along a": 2.01, "field along b": -13.1, "field along c": -10.5, "mean": -7.19}, "equal_relaxation_times": {"field along a": 3.31, "field along b": -15.5, "field along c": -13.4, "mean": -8.5}}, "LAK": {"equal_mean_free_paths": {"field along a": 1.63, "field along b": -11.9, "field along c": -9.77, "mean": -6.67}, "equal_relaxation_times": {"field along a": 3.37, "field along b": -14.4, "field along c": -12.2, "mean": -7.74}}, "HSE06": {"equal_mean_free_paths": {"field along a": 1.69, "field along b": -12.0, "field along c": -9.76, "mean": -6.69}, "equal_relaxation_times": {"field along a": 3.35, "field along b": -13.8, "field along c": -11.7, "mean": -7.38}}, "r²SCAN with spin–orbit coupling": {"equal_mean_free_paths": {"field along a": 4.95, "field along b": -16.3, "field along c": -23.8, "mean": -11.7}, "equal_relaxation_times": {"field along a": 6.09, "field along b": -21.4, "field along c": -19.7, "mean": -11.7}}}, "largest_change_of_a_component_with_finer_meshes_and_sheets_in_r²SCAN": {"equal_mean_free_paths": {"1e-10_m3_C": 0.046, "percent_of_the_largest_component": 0.4}, "equal_relaxation_times": {"1e-10_m3_C": 0.088, "percent_of_the_largest_component": 0.6}}}, "copper_calculated_likewise": {"Hall_coefficient_at_295_K_1e-10_m3_C": {"with_the_phonons'_scattering": {"r²SCAN": -0.399, "PBEsol": -0.389, "RPBE": -0.477}, "equal_mean_free_paths": {"r²SCAN": -0.357, "PBEsol": -0.358, "LAK": -0.35, "HSE06": -0.375}, "equal_relaxation_times": {"r²SCAN": -0.452, "PBEsol": -0.453, "LAK": -0.444, "HSE06": -0.472}}, "transverse_magnetoresistance_at_100_T_nm_percent": {"r²SCAN": 0.027, "PBEsol": 0.027, "LAK": 0.027, "HSE06": 0.028}}, "structure_in_r²SCAN": {"conventional_cell": {"lengths_A": [15.7015, 6.85, 6.6528], "angles_deg": [90.0, 90.0, 90.0]}, "primitive_vectors_A": [[15.7015, 0.0, 0.0], [0.0, 6.85, 0.0], [0.0, 0.0, 6.6528]], "fractional_sites": [["Sr", 0.25, 0.0, 0.0596], ["Sr", 0.25, 0.5, 0.4404], ["Sr", 0.75, 0.0, 0.9404], ["Sr", 0.75, 0.5, 0.5596], ["Sr", 0.0001, 0.25, 0.25], ["Sr", 0.4999, 0.75, 0.25], ["Sr", 0.9999, 0.75, 0.75], ["Sr", 0.5001, 0.25, 0.75], ["Bi", 0.4269, 0.25, 0.25], ["Bi", 0.0731, 0.75, 0.25], ["Bi", 0.5731, 0.75, 0.75], ["Bi", 0.9269, 0.25, 0.75], ["Bi", 0.1552, 0.0622, 0.5781], ["Bi", 0.3448, 0.9378, 0.5781], ["Bi", 0.3448, 0.5622, 0.9219], ["Bi", 0.1552, 0.4378, 0.9219], ["Bi", 0.8448, 0.9378, 0.4219], ["Bi", 0.6552, 0.0622, 0.4219], ["Bi", 0.6552, 0.4378, 0.0781], ["Bi", 0.8448, 0.5622, 0.0781]]}, "notes_on_the_results": {"doubts": ["In r²SCAN its ρλ differs 4.9-fold between directions, so a polycrystal's Hall coefficient can lie far from this mean."]}, "run_times": ["r²SCAN relaxation of the crystal, with a search for lower electronic states, in our DFT code (20 atoms): 455 s on 32 vCPUs (Intel Xeon).", "r²SCAN Fermi sheets at 295 K, with their orbits in a magnetic field, in our DFT code (20 atoms): 228 s on 16 vCPUs (AMD EPYC).", "r²SCAN Fermi sheets at 0 K, with their orbits in a magnetic field, in our DFT code, 2 runs (20 atoms): 98 to 247 s each on 16 vCPUs (Intel Xeon).", "PBEsol Fermi sheets at 295 K, with their orbits in a magnetic field, in our DFT code (20 atoms): 450 s on 16 vCPUs (Intel Xeon).", "PBEsol Fermi sheets at 0 K, with their orbits in a magnetic field, in our DFT code (20 atoms): 51 s on 16 vCPUs (AMD EPYC).", "LAK Fermi sheets at 295 K, with their orbits in a magnetic field, in our DFT code (20 atoms): 218 s on 16 vCPUs (AMD EPYC).", "LAK Fermi sheets at 0 K, with their orbits in a magnetic field, in our DFT code (20 atoms): 233 s on 16 vCPUs (Intel Xeon).", "HSE06 Fermi sheets at 295 K, with their orbits in a magnetic field, in our DFT code (20 atoms): 290 s on 16 vCPUs (AMD EPYC).", "HSE06 Fermi sheets at 0 K, with their orbits in a magnetic field, in our DFT code (20 atoms): 155 s on 16 vCPUs (AMD EPYC).", "r²SCAN with spin–orbit coupling Fermi sheets at 295 K, with their orbits in a magnetic field, in our DFT code (20 atoms): 1,149 s on 16 vCPUs (Intel Xeon).", "r²SCAN with spin–orbit coupling Fermi sheets at 0 K, with their orbits in a magnetic field, in our DFT code (20 atoms): 437 s on 16 vCPUs (AMD EPYC 9755)."]}